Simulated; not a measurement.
{"formula": "Sc2MgAu2", "space_group": "P4/mbm", "property": "plasma frequency and Fermi velocity", "method": {"name": "r²SCAN", "program": "The DFT code and BoltzTraP2 26.3.1", "known_error": "In our tests on 28 metals, its plasma frequencies missed the measured ones by 13% in the median and were mostly too high, most of all in the magnets Fe and FeSn, at 1.7 and 2.6 times the measured."}, "notes": ["BoltzTraP2 interpolated the bands from 665 irreducible k-points. The sums over the Fermi surface are at 300 K, without spin–orbit coupling. The plasma frequency is Drude's, unscreened. All electrons are taken to have one mean free path λ, which isn't calculated. Correlations that make electrons heavier are left out."], "values": {"plasma_frequency_eV": 3.91, "rms_fermi_velocity_1e5_m_per_s": 3.82, "resistivity_times_mean_free_path_1e-16_ohm_m2": 13.6, "lowest_plasma_frequency_eV": 3.5, "highest_plasma_frequency_eV": 4.62, "resistivity_times_mean_free_path_along_best_axis_1e-16_ohm_m2": 10.6, "resistivity_times_mean_free_path_along_worst_axis_1e-16_ohm_m2": 15.9}, "structure": {"cell": {"a": 7.676, "c": 3.457}, "sites": [["Sc", "4g", 0.1608, 0.6608, 0], ["Mg", "2b", 0, 0, 0.5], ["Au", "4h", 0.3632, 0.8632, 0.5]], "relaxed_in": "r²SCAN", "starting_structure": "a calculated one from the Open Quantum Materials Database"}, "ground_state": {"method": "r²SCAN", "program": "dft", "energy_above_hull_meV_per_atom": 0, "magnetic_order": "none"}, "notes_on_the_results": {"notes": ["The plasma frequency is 3.50 eV in the ab plane and 4.62 along c, with a root mean square of 3.91. On their own k-mesh, these sums have 0.82 states per eV and atom at the Fermi level.", "The resistivity times λ is 15.9 × 10⁻¹⁶ Ω m² in the ab plane and 10.6 along c, with a harmonic mean of 13.6."]}, "run_times": {"this_property": ["r²SCAN single point with band energies (10 atoms, 275 k-points, bands at 48 k-points): 19 s on 4 vCPUs (AMD EPYC).", "r²SCAN single point with band energies, 6 runs (10 atoms, 275 k-points): from 6 s (bands at 268 k-points) to 23 s (bands at 665 k-points) on 16 vCPUs (AMD EPYC), summing to 83 s.", "BoltzTraP2, band interpolation and Boltzmann transport, 4 runs (10 atoms): from 4 s (9 bands, 48 irreducible k-points) to 8 s (9 bands, 665 irreducible k-points) on 4 vCPUs (Intel Xeon), summing to 25 s.", "Together these used 25 vCPU-minutes."]}}